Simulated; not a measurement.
{"formula": "InTeBr", "space_group": "P2_1/c", "property": "infrared spectrum", "method": {"name": "r²SCAN+rVV10, from the harmonic vibrations at Γ and the Born charges, with the response to a field in r²SCAN", "program": "dft", "known_error": "In our tests of r²SCAN on 200 measured infrared and Raman lines of 41 crystals, half of the frequencies were within 1.6% and nine in ten within 7%, soft ones worst, but no intensity was compared with a measurement."}, "notes": ["By symmetry, the optical modes are 9Ag + 9Bg, seen in Raman spectra alone; and 8Au + 7Bu, seen in infrared spectra alone.", "Only a few kinds of bond are examined in naming a mode's motion, so it may also stretch others.", "The lines are at their harmonic, transverse frequencies. Stability away from Γ wasn't calculated. Intensities are areas, averaged over directions and for a mole of the formula as it's written. A relative one has the largest as 100, and is null where symmetry forbids the line. Brackets give the direction of the field that is absorbed. Only the main shares of the kinetic energy are given.", "The values leave out spin–orbit coupling.", "The remaining notes are on the crystal's structure and ground state.", "The gap in r²SCAN+rVV10 is typically 20 to 30% too narrow, by our tests.", "With spin–orbit coupling a gap in r²SCAN+rVV10 is usually too narrow, so it needn't be nearer the real one than the gap without."], "caution": "Some of these results are doubtful; see the notes after them.", "values": {"infrared_active_lines": 15, "strongest_line_cm-1": 154, "its_intensity_km_per_mol": 85.8, "total_intensity_km_per_mol": 304, "highest_polar_longitudinal_frequency_cm-1": 224, "lines": [{"frequency_cm-1": 29, "symmetry": "Bg", "relative_intensity": null, "raman_active": true, "kinetic_energy": "Te 37%, In 33%, Br 30%"}, {"frequency_cm-1": 32, "symmetry": "Ag", "relative_intensity": null, "raman_active": true, "kinetic_energy": "Te 39%, In 35%, Br 26%"}, {"frequency_cm-1": 34, "symmetry": "Au (∥ b)", "relative_intensity": 0, "raman_active": false, "kinetic_energy": "In 42%, Br 32%, Te 26%"}, {"frequency_cm-1": 36, "symmetry": "Ag", "relative_intensity": null, "raman_active": true, "kinetic_energy": "In 54%, Te 25%, Br 21%"}, {"frequency_cm-1": 38, "symmetry": "Bu (⊥ b)", "relative_intensity": 11, "raman_active": false, "kinetic_energy": "Br 67%, In 21%"}, {"frequency_cm-1": 42, "symmetry": "Au (∥ b)", "relative_intensity": 4, "raman_active": false, "kinetic_energy": "Br 77%, In 16%"}, {"frequency_cm-1": 45, "symmetry": "Bg", "relative_intensity": null, "raman_active": true, "kinetic_energy": "Br 67%, Te 18%, In 15%"}, {"frequency_cm-1": 56, "symmetry": "Ag", "relative_intensity": null, "raman_active": true, "kinetic_energy": "Br 85%"}, {"frequency_cm-1": 59, "symmetry": "Bg", "relative_intensity": null, "raman_active": true, "kinetic_energy": "Br 76%, In 17%"}, {"frequency_cm-1": 60, "symmetry": "Ag", "relative_intensity": null, "raman_active": true, "kinetic_energy": "Br 64%, In 21%"}, {"frequency_cm-1": 60, "symmetry": "Bu (⊥ b)", "relative_intensity": 20, "raman_active": false, "kinetic_energy": "Br 82%"}, {"frequency_cm-1": 63, "symmetry": "Au (∥ b)", "relative_intensity": 18, "raman_active": false, "kinetic_energy": "Br 75%"}, {"frequency_cm-1": 72, "symmetry": "Bu (⊥ b)", "relative_intensity": 6, "raman_active": false, "kinetic_energy": "In 36%, Te 34%, Br 30%"}, {"frequency_cm-1": 75, "symmetry": "Bg", "relative_intensity": null, "raman_active": true, "kinetic_energy": "In 46%, Br 38%, Te 16%"}, {"frequency_cm-1": 77, "symmetry": "Ag", "relative_intensity": null, "raman_active": true, "kinetic_energy": "In 36%, Br 34%, Te 30%"}, {"frequency_cm-1": 78, "symmetry": "Au (∥ b)", "relative_intensity": 9, "raman_active": false, "kinetic_energy": "Te 42%, In 35%, Br 23%"}, {"frequency_cm-1": 87, "symmetry": "Bg", "relative_intensity": null, "raman_active": true, "kinetic_energy": "Te 47%, In 30%, Br 24%"}, {"frequency_cm-1": 121, "symmetry": "Au (∥ b)", "relative_intensity": 2, "raman_active": false, "kinetic_energy": "Te 84%"}, {"frequency_cm-1": 125, "symmetry": "Ag", "relative_intensity": null, "raman_active": true, "kinetic_energy": "Te 82%"}, {"frequency_cm-1": 127, "symmetry": "Bu (⊥ b)", "relative_intensity": 4, "raman_active": false, "kinetic_energy": "Te 72%, In 16%"}, {"frequency_cm-1": 139, "symmetry": "Ag", "relative_intensity": null, "raman_active": true, "kinetic_energy": "Te 56%, In 41%"}, {"frequency_cm-1": 141, "symmetry": "Bg", "relative_intensity": null, "raman_active": true, "kinetic_energy": "Te 73%, In 24%"}, {"frequency_cm-1": 147, "symmetry": "Bg", "relative_intensity": null, "raman_active": true, "kinetic_energy": "Te 73%, In 20%"}, {"frequency_cm-1": 154, "symmetry": "Bu (⊥ b)", "relative_intensity": 100, "raman_active": false, "kinetic_energy": "Te 56%, In 43%"}, {"frequency_cm-1": 164, "symmetry": "Au (∥ b)", "relative_intensity": 0, "raman_active": false, "kinetic_energy": "In 59%, Te 41%"}, {"frequency_cm-1": 175, "symmetry": "Au (∥ b)", "relative_intensity": 92, "raman_active": false, "kinetic_energy": "In 50%, Te 46%"}, {"frequency_cm-1": 183, "symmetry": "Ag", "relative_intensity": null, "raman_active": true, "kinetic_energy": "In 51%, Te 48%"}, {"frequency_cm-1": 184, "symmetry": "Bu (⊥ b)", "relative_intensity": 2, "raman_active": false, "kinetic_energy": "In 54%, Te 34%"}, {"frequency_cm-1": 192, "symmetry": "Bg", "relative_intensity": null, "raman_active": true, "kinetic_energy": "In 72%, Te 28%"}, {"frequency_cm-1": 207, "symmetry": "Au (∥ b)", "relative_intensity": 29, "raman_active": false, "kinetic_energy": "Br 56%, In 41%", "motion": "stretches In–Br"}, {"frequency_cm-1": 211, "symmetry": "Ag", "relative_intensity": null, "raman_active": true, "kinetic_energy": "Br 57%, In 42%", "motion": "stretches In–Br"}, {"frequency_cm-1": 213, "symmetry": "Bg", "relative_intensity": null, "raman_active": true, "kinetic_energy": "Br 55%, In 44%", "motion": "stretches In–Br"}, {"frequency_cm-1": 213, "symmetry": "Bu (⊥ b)", "relative_intensity": 56, "raman_active": false, "kinetic_energy": "In 49%, Br 46%", "motion": "stretches In–Br"}]}, "structure": {"cell": {"a": 7.361, "b": 7.608, "c": 8.395, "beta": 117.54}, "sites": [["In", "4e", 0.0223, 0.2001, 0.382], ["Te", "4e", 0.2208, 0.6294, 0.9419], ["Br", "4e", 0.3168, 0.0994, 0.0828]], "relaxed_in": "r²SCAN+rVV10", "starting_structure": "a measured one from the Crystallography Open Database"}, "ground_state": {"method": "r²SCAN+rVV10", "program": "dft", "energy_above_hull_meV_per_atom": 0, "magnetic_order": "none"}, "notes_on_the_results": {"notes": ["The second strongest line, at 175 cm⁻¹, is 92% as strong as the strongest, so a small error could make them change places.", "The Born charges, as means over directions and each element's atoms, are 2.52 for In, −1.08 for Te and −1.43 for Br. A line's dipole needn't follow from the mean Born charges, since their principal values run from 1.55 to 3.36 for In, from −2.15 to −0.16 for Te and from −2.13 to −1.00 for Br."]}, "run_times": {"this_property": ["r²SCAN+rVV10 finite-difference Γ-point phonons with their ground state (12 atoms, 36 k-points): 3.7 min on 4 vCPUs (AMD EPYC).", "r²SCAN DFPT permittivity and Born charges with their ground state (12 atoms, 36 k-points, further k-points of its own for the field's response): 91 s on 4 vCPUs (AMD EPYC).", "Together these used 21 vCPU-minutes."]}}